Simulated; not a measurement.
{"material": "amorphous Si₉₅Zr₅ oxide", "nominal_atomic_percent": {"O": 66.67, "Si": 31.67, "Zr": 1.67}, "how_its_cells_were_made": "The learned potential PET-MAD-S 1.6 cooled 6 melts of about 99 atoms (starting temperature 4400 to 4500 K) at 96 to 99 K/ps, with its pressure corrected to DFT's, to 45% of their starting temperature, and then to 300 K in a few ps. VASP, in r²SCAN+rVV10 without spin, then relaxed each glass's atoms and volume at 0 K. Springs kept the hot anions from pairing. So fast a quench leaves more disorder than a real glass has, and the composition may really crystallise or unmix.", "cell": "Number 3 of 6. One cell's values scatter about the glass's.", "atoms_in_the_cell": {"O": 66, "Si": 31, "Zr": 2}, "structure": {"method": "A learned potential's quench, last relaxed in r²SCAN+rVV10 by our DFT code.", "cubic_cell_side_angstrom": 11.326, "positions_angstrom": {"O": [[9.02, 9.97, 6.07], [8.4, 1.0, 6.54], [8.15, 9.62, 10.99], [0.98, 4.31, 11.03], [2.66, 8.46, 4.17], [4.1, 0.15, 6.51], [4.9, 9.36, 3.03], [3.46, 0.93, 9.07], [5.36, 2.39, 9.85], [2.22, 11.24, 11.19], [8.53, 6.57, 2.83], [3.57, 5.08, 10.94], [0.59, 4.15, 5.27], [2.05, 2.22, 6.55], [3.59, 1.34, 2.19], [2.95, 2.55, 11.31], [9.74, 5.3, 9.11], [4.58, 5.93, 1.93], [6.54, 10.61, 1.44], [0.16, 10.86, 1.57], [8.93, 0.27, 1.37], [7.38, 9.96, 3.91], [5.24, 4.89, 5.92], [0.99, 1.48, 9.37], [2.28, 3.65, 2.19], [3.93, 2.1, 4.77], [2.36, 7.06, 0.56], [7.93, 7.82, 5.17], [4.94, 3.41, 1.42], [2.54, 7.98, 9.35], [10.45, 0.36, 7.96], [3.13, 11.0, 4.04], [4.81, 7.38, 11.08], [10.38, 0.41, 10.65], [1.96, 8.7, 6.76], [9.63, 4.43, 1.55], [0.88, 9.06, 11.19], [4.65, 5.98, 8.21], [0.4, 4.0, 7.82], [3.77, 7.02, 6.03], [5.62, 0.49, 3.61], [5.99, 4.23, 3.55], [6.8, 8.32, 9.08], [6.97, 2.97, 5.79], [2.71, 4.75, 6.72], [9.2, 3.6, 7.09], [10.1, 6.21, 4.96], [7.73, 5.33, 5.09], [7.26, 0.76, 10.66], [1.76, 10.41, 8.71], [4.52, 2.55, 7.37], [9.07, 6.49, 0.13], [0.38, 5.43, 3.0], [2.91, 3.57, 9.07], [7.03, 5.13, 1.26], [4.23, 9.39, 8.06], [5.95, 0.11, 8.45], [11.01, 2.06, 1.42], [2.52, 9.62, 1.86], [10.04, 2.67, 9.35], [1.22, 6.66, 5.29], [9.37, 7.94, 9.32], [6.3, 9.8, 6.34], [7.42, 2.32, 8.44], [8.4, 10.31, 8.51], [0.22, 6.8, 10.21]], "Si": [[9.11, 11.06, 7.27], [10.45, 0.64, 0.96], [8.2, 9.04, 9.49], [3.44, 2.79, 1.51], [3.6, 1.74, 6.31], [2.1, 0.37, 9.66], [1.47, 7.67, 10.68], [4.08, 5.59, 6.74], [5.22, 10.6, 7.28], [8.6, 6.51, 4.46], [6.52, 1.36, 9.37], [6.48, 4.34, 5.08], [1.44, 3.76, 6.6], [0.23, 5.6, 4.56], [2.38, 7.69, 5.53], [2.54, 9.15, 8.16], [3.31, 9.6, 3.27], [7.74, 10.99, 0.44], [2.47, 3.94, 10.59], [4.08, 0.94, 3.66], [1.44, 10.22, 0.85], [8.59, 5.63, 1.46], [7.65, 9.39, 5.39], [6.14, 10.42, 2.98], [10.19, 3.94, 8.34], [4.05, 2.44, 8.92], [10.74, 1.22, 9.31], [9.92, 6.6, 10.07], [3.83, 6.36, 0.56], [5.68, 4.7, 2.04], [7.99, 2.52, 6.95]], "Zr": [[5.0, 7.62, 9.19], [0.29, 3.96, 1.6]]}}, "density": {"method": "The volume that VASP's r²SCAN+rVV10 gave after the learned potential's quench.", "known_error": "It was 4% from the measured density (root mean square) in 45 oxide glasses and dense films.", "g_per_cm3": 2.41}, "thermal_conductivity": {"method": "Calculated by the harmonic theory of Allen and Feldman, in r²SCAN+rVV10 without spin, by our plane-wave PAW DFT code. That relaxed the cell's atoms again at its volume, to 0.003 eV/Å, and found its force constants by perturbation theory, at 500 eV and Γ. They were interpolated to 4×4×4 wavevectors, with the long-ranged forces of the Born charges. A mode's diffusivity sums its couplings to the others by the heat flux, and we gave that sum's delta function a Gaussian's standard deviation of 1.5 meV, which is four spacings of the lower half of the modes. The modes have Bose–Einstein statistics, and the structure is frozen at every temperature. Anharmonicity, the long free paths of sound waves, any electrons' heat and a film's interfaces are left out.", "known_error": "It usually reads low, and it failed its check on films. For about 55 bulk oxide glasses at room temperature, it gave a median 0.8 of the measured value, and 0.65 to 1.1 for eight in ten. About a quarter of those were measured as diffusivities, which we multiplied by our own heat capacities. For 19 oxide and nitride films the median was 0.8 too, but that range was 0.5 to 1.6, and it predicted the changes between one laboratory's films no better than assuming none. In–Zn and In–Ga–Zn oxides read 0.45 to 0.75, and no oxide of Hf or Zr could be checked. Other temperatures are nearly unchecked, and the cold values can be much lower still, as Si₃N₄'s was at 100 K.", "cautions": ["Some of these results are doubtful; see the notes after them."], "at_300_k_w_per_m_k": 0.921, "along_x_y_and_z_at_300_k_w_per_m_k": [1.01, 0.889, 0.862], "by_temperature_w_per_m_k": {"100 K": 0.464, "150 K": 0.645, "200 K": 0.768, "250 K": 0.856, "300 K": 0.921, "400 K": 1.01, "500 K": 1.07, "600 K": 1.1}, "notes_on_the_results": {"cautions": ["In this cell, some interpolated modes away from Γ are imaginary, and are left out."]}}, "dielectric_response": {"method": "Perturbation theory in r²SCAN+rVV10 by our DFT code, on a shifted 2×2×2 mesh, with the ions' part from the harmonic modes at Γ. One soft mode can dominate that part in a cell.", "known_error": "These weren't themselves checked against measurements. In 356 oxide cells both constants were a median 2% above those of a method in VASP, whose static constant erred by about 25% against measured oxides. That one was 1.6 to 1.8 times too high for five of nine films with much La or Zr, and only 0.4 to 0.6 of the four highest measured constants, those of Nb₂O₅, SrTa₂O₆, LaLuO₃ and a bismuth borate.", "electronic_dielectric_constant": 2.27, "static_dielectric_constant": 4.34, "mean_born_charges_e": {"O": -1.67, "Si": 3.29, "Zr": 4.15}}, "run_times": ["r²SCAN+rVV10 relaxation, perturbation theory with a field and Allen–Feldman sums in our DFT code (99 atoms): 400 s on 16 vCPUs (AMD EPYC)."]}